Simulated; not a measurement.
{"formula": "SrAgP", "space_group": "I4_1md", "property": "orbital make-up of the electronic states", "method": {"name": "r²SCAN, with Löwdin's projections of the states", "program": "our DFT code", "known_error": "In our tests on 61 crystals, our DFT code and VASP agreed within 0.05 eV on a centre and 1 point on a share nine times in ten, but another choice of orbitals often changes a share by 10 to 60% of itself, and typically moves a centre by 0.1 eV, or by 0.3 for an early metal's d and 0.7 for a metal's p."}, "notes": ["Our DFT code projects the states on free atoms' orbitals, made orthogonal by Löwdin's method, and our own script averages over energy, so counts and shares are approximate.", "A shell's centre is the mean energy of the middle 80% of its filled states, over all its element's atoms, and its marks are the means around their 10% and 90% points. Its count includes its share of the bonds, so a formally empty shell has one too.", "Energies are from the valence-band top, and states are counted down to −12 eV, or −17 for P 3p. A shell may have gaps between its marks, so its centre is a mean and needn't be a level. Weight in a distant band can pull a mark far out, and the centre too.", "The shares of the highest filled and the lowest empty state are means over any states that are degenerate with them. Those within 0.3 eV can differ, since a flatter band nearby can outweigh that state.", "The rest of the states lies in shells that aren't named, such as most elements' outer s, or in no orbital, as between the atoms. Most metals' empty p shells aren't projected on, so their neighbours' counts and shares take in part of that weight.", "The empty d shell of Sr is projected on for the shares, and not for the counts.", "The d shell of Sr is wide enough to take in part of the neighbours' states, so its weight in the filled states can be too high."], "caution": "The crystal's structure or ground state is in some doubt; see the notes after the results.", "values": {"filled_shells": {"Ag 4d": {"electrons_per_atom": 9.8, "centre_eV": -5.29, "lower_mark_eV": -5.9, "upper_mark_eV": -4.0}, "P 3p": {"electrons_per_atom": 4.6, "centre_eV": -2.45, "lower_mark_eV": -5.6, "upper_mark_eV": -0.7}}, "shares_within_0.3_eV_of_the_valence_band_top_percent": {"P 3p": 66, "Sr 4d": 16, "Ag 4d": 15, "the rest": 3}, "shares_within_0.3_eV_of_the_conduction_band_bottom_percent": {"Sr 4d": 60, "P 3p": 7, "Ag 4d": 1, "the rest": 32}, "shares_of_the_highest_filled_state_percent": {"P 3p": 71, "Ag 4d": 15, "Sr 4d": 13, "the rest": 1}, "shares_of_the_lowest_empty_state_percent": {"Sr 4d": 58, "P 3p": 6, "the rest": 35}}, "structure": {"cell": {"a": 4.324, "c": 15.198}, "sites": [["Sr", "4a", 0, 0, 0], ["Ag", "4a", 0, 0, 0.4161], ["P", "4a", 0, 0, 0.5823]], "relaxed_in": "r²SCAN", "starting_structure": "a calculated one from the Alexandria database"}, "ground_state": {"method": "r²SCAN", "program": "our DFT code", "energy_above_hull_meV_per_atom": 61, "magnetic_order": "none"}, "notes_on_the_results": {"notes": ["The remaining notes are on the crystal's structure and ground state.", "The crystal lies 61 meV per atom above another structure of this formula, a measured one (COD 7209350) in space group P6_3/mmc.", "In r²SCAN, a gap as narrow as this crystal's is often half the real one, or less."]}, "run_times": {"this_property": ["Our DFT code, r²SCAN single point with density of states, 2 runs (6 atoms, 7×7×7 k-mesh, 13×13×13 k-mesh for the density of states): 14 to 17 s each on 16 vCPUs (AMD EPYC).", "Of these, the runs added for the analysis of the shells (methods run: r²SCAN) used 4.5 vCPU-minutes.", "Of these, the runs added for the analysis of the band edges (methods run: r²SCAN) used 3.7 vCPU-minutes.", "A calculation may also rest on runs that weren't added for it."]}}